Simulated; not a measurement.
{"formula": "FrMn2O4", "space_group": "P-1", "property": "effective masses", "method": {"name": "r²SCAN+U without spin–orbit coupling or phonons, as the bare bands' conductivity masses, averaged over each edge's carriers at 300 K", "program": "The DFT code and BoltzTraP2 26.3.1", "known_error": "We have no test on magnets, whose masses depend strongly on the functional and the U."}, "notes": ["A carrier's mass is the harmonic mean over directions.", "The distance to the next band is the least at one k-point, among the states within 0.1 eV of the edge.", "The moments are held in their order, which a real crystal may have lost at 300 K. Another order, even of nearly the same energy, can halve or double a heavy mass.", "Values are capped at 50 mₑ. A heavier mass is only rough, and the interpolation's noise can make it far too light.", "These masses can depend strongly on the U, and with the same U two codes differed by a quarter in one of our tests. Real carriers in such a crystal may hop as small polarons, which are left out.", "The remaining notes are on the crystal's structure and ground state.", "Nearly all the compounds of Fr from which the hull is built are copies of like elements' compounds, so a missing competing phase is likelier than usual.", "In our tests on oxides, the gap in r²SCAN with a U missed measured ones by 0.5 eV on average, and was about as often too wide as too narrow.", "r²SCAN+U can choose the wrong magnetic order, or give one to a crystal that really has none."], "caution": "Some of these results are doubtful; see the notes after them.", "values": {"electron_mass_mₑ": 2.0, "electron_masses_by_direction_mₑ": {"at 3° from a": 1.2, "along b": 1.5, "normal to the ab plane": "over 50"}, "electron_density_of_states_mass_mₑ": 3.4, "effective_density_of_conduction_states_at_300_K_per_cm3": 1.6e+20, "distance_to_the_next_conduction_band_of_its_spin_eV": 1.18, "hole_mass_mₑ": 2.5, "hole_masses_by_direction_mₑ": {"at 17° from b": 1.3, "at 18° from the normal to the bc plane": 2.4, "at 3° from the normal to the ab plane": 48}, "hole_density_of_states_mass_mₑ": 3.6, "effective_density_of_valence_states_at_300_K_per_cm3": 1.7e+20, "distance_to_the_next_valence_band_of_its_spin_eV": 1.13}, "structure": {"cell": {"a": 3.179, "b": 4.994, "c": 7.317, "alpha": 104.86, "beta": 91.6, "gamma": 93.97}, "sites": [["Fr", "1a", 0, 0, 0], ["Mn", "1f", 0.5, 0, 0.5], ["Mn", "1g", 0, 0.5, 0.5], ["O", "2i", 0.025, 0.2087, 0.6335], ["O", "2i", 0.4597, 0.7372, 0.6425]], "relaxed_in": "r²SCAN+U (U = 1.7 eV on Mn)", "starting_structure": "a guess, made by putting other elements into another crystal's structure, with its cell estimated from like compounds, by learned potentials and a fit to DFT's volumes"}, "ground_state": {"method": "r²SCAN+U", "program": "dft", "energy_above_hull_meV_per_atom": 112, "magnetic_order": "antiferromagnetic"}, "notes_on_the_results": {"notes": ["Electrons: 1.16 mₑ at 3° from a, 1.54 along b and 180 normal to the ab plane, with a harmonic mean of 1.98. Their density-of-states mass, with all bands and valleys, is 3.38 mₑ. At the edge's own wavevector, the next band of its spin lies 1.52 eV higher. Among the states within 0.1 eV of the edge, that vertical distance falls to about 1.18 eV.", "The gap of these bands, 0.51 eV, is well under HSE06's, 1.67, but HSE06 can overstate the gaps of such compounds, so either may be the nearer.", "The real crystal may be a metal, without these band edges.", "The magnetic cell is twice as large as the crystal's primitive cell. That folds the bands, so the next band can be the same one, brought from another wavevector."]}, "run_times": {"this_property": ["r²SCAN+U single point with band energies, 5 runs (14 atoms, 432 k-points, spin-polarised): from 71 s (bands at 320 k-points) to 2.2 min (bands at 291 k-points) on 16 vCPUs, summing to 9.0 min.", "BoltzTraP2, band interpolation and Boltzmann transport (14 atoms, 4 bands, 642 irreducible k-points): 12 s on 4 vCPUs (AMD EPYC).", "Together these used 2.4 vCPU-hours."]}}